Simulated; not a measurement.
{"formula": "Cs3Cr2Cl7", "space_group": "I4/mmm", "property": "magnetic ordering temperature, exchange couplings and magnons", "method": {"name": "r²SCAN linear response, with a classical Monte Carlo", "program": "The DFT code and UppASD 6.0.2"}, "notes": ["These values belong to the calculated collinear order, which may well not be the real one, and another order would have others.", "The spins are turned slightly, with all the electrons free to relax, and the energy is mapped on E = −Σ J e·e over pairs of unit vectors, so a positive J favours parallel spins.", "The response leaves out the U with which the crystal was relaxed.", "The Curie–Weiss temperature is much rougher than an ordering temperature, and can have the wrong sign where couplings compete.", "A coupling's neighbours are the number of such pairs that an atom of its first site has, on average.", "The remaining notes are on the crystal's structure and ground state.", "r²SCAN+U+rVV10 can choose the wrong magnetic order, or give one to a crystal that really has none."], "caution": "Some of these results are doubtful; see the notes after them.", "structure": {"cell": {"a": 5.048, "c": 26.579}, "sites": [["Cs", "2a", 0, 0, 0], ["Cs", "4e", 0, 0, 0.183], ["Cr", "4e", 0, 0, 0.4061], ["Cl", "2b", 0, 0, 0.5], ["Cl", "4e", 0, 0, 0.3134], ["Cl", "8g", 0, 0.5, 0.0931]], "relaxed_in": "r²SCAN+U+rVV10 (U = 1 eV on Cr)", "starting_structure": "a calculated one from the Alexandria database"}, "values": {"curie_temperature_K": 356, "mean_field_temperature_K": 632, "curie_weiss_temperature_K": 632, "model_keeps_the_order": true, "magnon_bandwidth_meV": 156, "spin_wave_stiffness_meV_Å2": 89, "exchange_stiffness_pJ_per_m": 0.84, "mean_spins_with_what_they_induce_μB": {"Cr": 4.0}, "chief_couplings": [{"pair": "Cr–Cr", "distance_Å": 4.99, "neighbours": 1, "J_meV": 29.8}, {"pair": "Cr–Cr", "distance_Å": 5.05, "neighbours": 4, "J_meV": 31.6}, {"pair": "Cr–Cr", "distance_Å": 9.03, "neighbours": 4, "J_meV": 0.02}, {"pair": "Cr–Cr", "distance_Å": 10.1, "neighbours": 4, "J_meV": 1.1}]}, "ground_state": {"method": "r²SCAN+U+rVV10", "program": "dft", "energy_above_hull_meV_per_atom": 20, "magnetic_order": "ferromagnetic", "kind_of_order_is_decided_in_this_method": false}, "notes_on_the_results": {"notes": ["An oxide or a halide without a gap is often a false metal, whose couplings can be far from the real crystal's.", "In this calculation it is a metal.", "All of one atom's couplings add up to: Cr +163 meV. The model fades them out between 12 and 24 Å, and each sum is of the faded ones, though the chief couplings are given whole.", "In the model this order is stable against every small turn, so no spiral, canting or other order lies lower.", "In one direction its order has next to no stiffness, since its layers or chains are hardly coupled or since couplings cancel, and a lone layer or chain of such spins never quite orders. So the Monte Carlo's figure is only an estimate: the temperature at which the order spreads across the finite sample that was simulated, or across one of its layers. Whether and where the real crystal orders would depend on its anisotropy and on quantum fluctuations, which are left out.", "The magnons are from linear spin-wave theory without anisotropy. Their stiffness is the geometric mean of three principal values that run from 3.3 to 470 meV Å². The higher magnons would be broadened by the electrons' spin flips.", "The response is on a k-mesh of 288 points, with a smearing of 0.1 eV.", "A metal's distant couplings converge slowly. In our test on 142 metals of up to 16 atoms, by the force theorem, a k-mesh 1.5 times as fine, with the couplings faded out by 36 Å, changed the mean-field temperature by a median 1%. It changed those stiffnesses and magnon speeds that we would give as values by a median 3%, and one in ten by over 14%, and it reversed the order's stability against small turns in 9 of the metals.", "The remaining notes are on the crystal's structure and ground state.", "The magnetic order is undecided, since the lowest states are too close to rank with confidence.", "The Cr ions lie on a symmetry axis and, by a rough count from the net moment, may have their d level partly filled, and no run started from a Jahn–Teller distortion that alternates from ion to ion. So r²SCAN+U+rVV10 could have missed a gap that needs such a distortion, or an order of the orbitals or charges.", "The crystal comes out as a metal with its U, which suits insulators: a U favours moments, and an order of charges or orbitals that would open a gap can be missed."]}, "run_times": {"this_property": ["r²SCAN single point (12 atoms, 49 k-points, spin-polarised, light settings): 14 s on 4 vCPUs (AMD EPYC).", "r²SCAN single point with exchange couplings (12 atoms, 288 k-points, spin-polarised): 7.1 min on 4 vCPUs (Intel Xeon).", "UppASD, classical Heisenberg Monte Carlo temperature scan with the model's ground state and spin waves (2 spins and 346 couplings per cell, supercells of some thousands of spins): 5.0 min on 2 vCPUs (AMD EPYC).", "Together these used 39 vCPU-minutes."]}}